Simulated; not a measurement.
{"formula": "NaBF4", "space_group": "Cmcm", "property": "relaxed structure and ground state", "method": {"name": "r²SCAN", "program": "dft", "in_general": "The crystal is relaxed with density functional theory in a plane-wave PAW code, using r²SCAN, a meta-GGA functional, with spin. DFT starts from a learned potential's guess (PET-MAD or PET-OMat) where that lies near the starting structure, and from the starting structure too where the guess goes far. A few collinear magnetic orders are tried wherever a moment survives, and the relaxation keeps the starting symmetry unless such an order lowers it. All this is at 0 K, for perfectly ordered crystals, without zero-point energy, spin–orbit coupling, a Hubbard U or long-range dispersion forces."}, "structure": {"cell": {"a": 6.772, "b": 6.082, "c": 6.77}, "sites": [["Na", "4c", 0, 0.1481, 0.25], ["B", "4c", 0, 0.6515, 0.25], ["F", "8f", 0, 0.213, 0.5824], ["F", "8g", 0.1679, 0.5174, 0.25]], "relaxed_in": "r²SCAN", "starting_structure": "a measured one from the Crystallography Open Database", "before_relaxation": {"space_group": "Cmcm", "cell": {"a": 6.837, "b": 6.262, "c": 6.792}, "sites": [["Na", "4c", 0, 0.1552, 0.25], ["B", "4c", 0, 0.6608, 0.25], ["F", "8f", 0, 0.208, 0.5846], ["F", "8g", 0.1644, 0.5312, 0.25]]}}, "values": {"volume_Å3_per_atom": 11.62, "density_g_per_cm3": 2.62, "formation_energy_eV_per_atom": -3.178, "cohesive_energy_eV_per_atom": 4.98, "band_gap_eV": 9.11, "least_direct_gap_eV": 9.38, "magnetic_order": "none"}, "measured": ["Measured at an unlisted temperature: a = 6.837 Å, b = 6.262 Å and c = 6.792 Å (Brunton, Acta Crystallographica B, 1968; COD 9007507). The relaxed volume is 4.1% smaller. In the measured cell, the relaxed fractional coordinates put every atom within 0.09 Å of its measured place."], "notes_on_the_results": {"notes": ["Relaxed NaBF₄: space group Cmcm, 12 atoms in the primitive cell, 11.62 Å³ per atom, 2.62 g/cm³", "Neighbours: Na has 8 F at 2.28 to 2.52 Å. B has 4 F at 1.40 Å. F1 has 1 B at 1.40 Å and 2 Na at 2.28 and 2.47 Å. F2 has 1 B at 1.40 Å and 2 Na at 2.39 and 2.52 Å. The shortest Na–Na distance is 3.83 Å.", "Formation energy: −3.178 eV per atom, from bcc Na (space group Im-3m), α-rhombohedral B (space group R-3m) and F₂ molecules.", "Cohesive energy: 4.98 eV per atom, from free atoms. The elements' own are Na 1.08, B 6.19, F 0.88.", "Magnetism: no moments survive from a start with parallel spins.", "Band gap (r²SCAN): 9.11 eV, indirect, from the zone-boundary point k = (1, 0, 0) to Γ. The least direct gap is 9.38 eV, at Γ. Here k is in the reciprocal axes of the conventional cell."]}, "run_times": {"this_calculation": ["r²SCAN single point, 2 runs (12 atoms): 7 s (72 k-points, spin-polarised) and 12 s (256 k-points) on 4 vCPUs (AMD EPYC).", "r²SCAN relaxation (12 atoms, 72 k-points, 6 steps): 10 s on 4 vCPUs (AMD EPYC).", "r²SCAN single point with band energies, 2 runs (12 atoms, 72 k-points): 6 s (bands at 16 k-points) and 12 s (bands at 100 k-points) on 4 vCPUs (AMD EPYC).", "Together these used 3.1 vCPU-minutes."]}}